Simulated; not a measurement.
{"formula": "Na2SrNpTe4", "space_group": "P2/m", "property": "Mössbauer parameters", "of": {"nucleus": "237Np"}, "method": {"name": "r²SCAN+rVV10", "program": "dft", "known_error": "In our tests its isomer shifts missed 6 measured ones by 6 mm/s on average, of a range of 92."}, "notes": ["The parameters are for atoms at rest. They are calculated with harder PAW data than usual. Velocities are for the γ ray of 59.54 keV. The coupling is eQVzz, for the ground level's tabulated quadrupole moment Q of +3886 mb (Stone, IAEA, INDC(NDS)-0833, 2021).", "The isomer shift is against NpAl₂, from the density at the nucleus by a straight line that is fitted to the measured shifts of 6 sites. So few sites, of which only one is in a metal, make the known error itself unsure. The one of Np(VI) was missed by 16 mm/s when it was left out of the fit. We haven't compared this nucleus's calculated couplings with measured ones.", "Spin–orbit coupling is left out, which can move the gradients at and beside Np and Te. In our tests it moved some heavy elements' by next to nothing, and Bi's in Bi₂Se₃ by over half.", "The gradients are those of the magnetic state, whose order, uneven filling of the orbitals or slight distortion can give a site a gradient or an asymmetry that the structure's symmetry forbids.", "The remaining notes are on the crystal's structure and ground state.", "A partly filled 5f shell has several states in r²SCAN, and a calculation can end in one that is up to 0.1 eV per atom above the lowest, with another gap and another ranking of the magnetic orders.", "The ground state's moments on neptunium are the spins alone, without the orbital moments that spin–orbit coupling brings. The real moments on neptunium, and their order, may be quite different, or they may vanish.", "With spin–orbit coupling a gap in r²SCAN+rVV10 is usually too narrow, so it needn't be nearer the real one than the gap without.", "r²SCAN+rVV10 can choose the wrong magnetic order, or give one to a crystal that really has none."], "caution": "The crystal's structure or ground state is in some doubt; see the notes after the results.", "values": {"sites": {"Np": {"isomer_shift_mm_per_s": 5, "quadrupole_coupling_mm_per_s": null}}}, "structure": {"cell": {"a": 7.744, "b": 4.528, "c": 8.013, "beta": 109.05}, "sites": [["Na", "1a", 0, 0, 0], ["Na", "1f", 0, 0.5, 0.5], ["Sr", "1e", 0.5, 0.5, 0], ["Np", "1g", 0.5, 0, 0.5], ["Te", "2m", 0.2573, 0, 0.731], ["Te", "2n", 0.2623, 0.5, 0.2692]], "relaxed_in": "r²SCAN+rVV10", "starting_structure": "a calculated one from the Alexandria database"}, "ground_state": {"method": "r²SCAN+rVV10", "program": "dft", "energy_above_hull_meV_per_atom": 49, "magnetic_order": "antiferromagnetic"}, "notes_on_the_results": {"notes": ["At Np the calculation gives a quadrupole coupling eQVzz of −24.77 mm/s, from Vzz = −12.7 at 32° to its shortest bond (to Te) and η = 0.08, with Vzz in 10²¹ V/m².", "No quadrupole coupling is given as a value, since the f shell may be partly filled, and this calculation can't be relied on for which of its orbitals are filled.", "No hyperfine field is given, since at Np it usually comes mostly from the 5f electrons' orbital moment, which needs spin–orbit coupling.", "The remaining notes are on the crystal's structure and ground state.", "In r²SCAN+rVV10, a gap as narrow as this crystal's is often half the real one, or less."]}, "run_times": {"this_property": ["r²SCAN+rVV10 single point with electric field gradients (16 atoms, 72 k-points, spin-polarised, 800 eV cutoff): 3.6 min on 16 vCPUs (AMD EPYC)."]}}